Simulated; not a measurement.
{"material": "amorphous Mg₀.₅Y₀.₅O₀.₉₁N₀.₂₃ on monolayer WS₂", "family": "amorphous insulators on monolayer channels", "design": {"channel": "WS2", "host": "Y", "guest": "Mg", "share": 0.5, "nitrogen": 0.2}, "what": "one periodic stack of amorphous Mg₀.₅Y₀.₅O₀.₉₁N₀.₂₃ and monolayer WS₂, with two interfaces", "formula": "Mg29W12Y29H8N13O57S24", "method": "A stack is periodic, with one perfect trigonal prismatic sheet of 12 formula units between the two faces of a film of the insulator. The film was melted and quenched alone by the learned potential PET-MAD, with every mass set to 25 u, and four hydrogens on each face, which extra anions balance (two H₂O in an oxide). Restraints kept it within 21 Å, the anions apart, and each hydrogen on an anion near its face. That potential, with D3's dispersion, laid the sheet on the film and set the stack's height. Then r²SCAN+rVV10 relaxed its atoms for up to about eight steps at Γ, and r²SCAN at one other k-point lined up the sheet and the film's middle by the potentials at their atoms. The insulator's edges are medians over 6 cells of the glass alone, which PET-MAD quenched and r²SCAN relaxed. They are from PBE0 with 1/ε∞ of exact exchange, in one snapshot of PET-MAD's zero-point and 300 K vibrations. The sheet is cut from the 2H crystal, as r²SCAN+rVV10 relaxes that. Its edges are the free sheet's in HSE06, each moved as spin–orbit coupling moves r²SCAN's. The code is our DFT code, but for the crystal, the spin–orbit shifts and the glass's ε∞, which are VASP's.", "check_against_measurements": {"summary": "This method failed its check, against 20 barriers for holes by photoemission on MoS₂ and WS₂ of one or more layers. A change of insulator was 1.31 eV off (root mean square), where 0.5 was allowed and predicting no change gives 1.28. The values were 1.0 eV off, and the worst, one each of TiO₂ and ZnO, 2.5 eV. Three changes of channel on silica were 0.95 eV off, against 0.57. Six conduction edges by internal photoemission were from 0.4 eV too low to 1.4 eV too high. These figures are from before hydrogen was tethered to the anions in the melt. The channel's gap, which the barrier for electrons subtracts, is unchecked, as are the density, the permittivity and the bonds.", "properties": {}}, "caveats": ["The barriers rest on the dipoles of the film's faces, which the potential and the assumed amount of hydrogen set, and the standard errors leave that out. The potential feels no long-range field, and nothing keeps a film unpolarised. So a stack's barriers are for the film's middle, between faces whose own can differ by 2 eV. An insulator that is grown on a sheet may meet it quite differently, and its screening of the sheet's gap isn't included.", "A stack has a gap if r²SCAN gives it over 0.3 eV at its one k-point. The others are averaged in, and the mean is unsound if they are the majority.", "By our own rule, a cell is partly crystallised if its cations' strongest Bragg peak is over half a perfect crystal's. Glassy ones have 0.15 to 0.4 of it, and some lie between.", "The hybrid's gaps of these glasses can miss those of real films by about 2 eV either way. Silica's is 9.9 eV against a measured 8.9 (Afanas'ev and Stesmans, 2000).", "The quick quench leaves defects in some films, such as molecules of water, or silicon with under four anions."], "against_photoemission": "This very pair wasn't compared. In the check's Y₂O₃ on monolayer WS₂, the barrier for holes is 1.40 eV below one group's measured value. Nitrogen moves the valence edge, and this design may miss by another amount.", "this_stack": {"electron_barrier_ev": null, "hole_barrier_ev": null, "r2scan_gap_at_one_k_point_ev": 0.097}, "mean_of_all_stacks": {"electron_barrier_ev": null, "hole_barrier_ev": null, "percent_with_a_gap": 31.25}, "partly_crystallised": false, "strongest_bragg_peak_of_the_cations": 0.35, "closest_pair_across_without_hydrogen": {"atoms": "S–Mg", "angstrom": 2.65}, "hydrogens_on_no_anion": 0, "oxygens_with_two_or_more_hydrogens": 0, "quench_ps": 13.8, "structure_from_learned_potential": {"lattice_angstrom": [[10.97, 0.0, 0.0], [-5.485, 9.5, 0.0], [0.0, 0.0, 24.499]], "sites_fractional": [["W", 0.17, 0.6642, 0.0543], ["S", 0.8354, 0.333, 0.9886], ["S", 0.8355, 0.3318, 0.1167], ["W", 0.3354, 0.0008, 0.053], ["S", 0.0051, 0.6645, 0.9915], ["S", 0.0024, 0.6648, 0.1184], ["W", 0.169, 0.1652, 0.0524], ["S", 0.8356, 0.8352, 0.9926], ["S", 0.8357, 0.8333, 0.1188], ["W", 0.3355, 0.499, 0.053], ["S", 0.0006, 0.1631, 0.9891], ["S", 0.0037, 0.168, 0.1157], ["W", 0.5036, 0.8328, 0.0542], ["S", 0.1701, 0.4993, 0.9894], ["S", 0.1681, 0.4966, 0.1175], ["W", 0.5018, 0.3327, 0.0525], ["S", 0.1679, 0.9971, 0.9896], ["S", 0.1696, 0.0014, 0.1173], ["W", 0.6688, 0.6665, 0.0545], ["S", 0.335, 0.3323, 0.9885], ["S", 0.3345, 0.332, 0.1161], ["W", 0.8336, 0.9999, 0.0547], ["S", 0.5026, 0.6659, 0.9898], ["S", 0.5025, 0.6652, 0.1182], ["W", 0.6681, 0.1659, 0.0529], ["S", 0.336, 0.8318, 0.9898], ["S", 0.3367, 0.835, 0.1164], ["W", 0.8364, 0.4987, 0.0535], ["S", 0.5014, 0.1661, 0.9887], ["S", 0.5022, 0.1675, 0.1168], ["W", 0.0032, 0.8325, 0.0547], ["S", 0.6698, 0.501, 0.9893], ["S", 0.6696, 0.499, 0.1168], ["W", 0.0021, 0.3328, 0.0524], ["S", 0.6679, 0.9981, 0.9897], ["S", 0.6683, 0.0008, 0.1183], ["Mg", 0.4323, 0.5234, 0.6381], ["Y", 0.094, 0.9509, 0.4228], ["Mg", 0.1532, 0.8869, 0.8338], ["O", 0.8812, 0.8956, 0.7775], ["Y", 0.6066, 0.3441, 0.7802], ["Y", 0.318, 0.1276, 0.2711], ["Y", 0.9104, 0.561, 0.8629], ["Mg", 0.101, 0.4631, 0.45], ["O", 0.4886, 0.366, 0.2285], ["O", 0.5286, 0.3769, 0.504], ["Y", 0.6636, 0.7192, 0.7835], ["Y", 0.6236, 0.603, 0.5313], ["Mg", 0.9282, 0.534, 0.7438], ["N", 0.6593, 0.1955, 0.5862], ["O", 0.4807, 0.2775, 0.3258], ["O", 0.7888, 0.7641, 0.5898], ["O", 0.0938, 0.8727, 0.5072], ["N", 0.835, 0.1314, 0.8579], ["O", 0.9782, 0.7051, 0.688], ["Mg", 0.4361, 0.9661, 0.3775], ["O", 0.3731, 0.3969, 0.4145], ["O", 0.4944, 0.5815, 0.3098], ["O", 0.8307, 0.3925, 0.8044], ["Y", 0.5919, 0.0984, 0.4967], ["N", 0.7594, 0.9031, 0.32], ["O", 0.924, 0.2101, 0.628], ["O", 0.6682, 0.7862, 0.8694], ["O", 0.4125, 0.3311, 0.7465], ["O", 0.7586, 0.4176, 0.6963], ["Y", 0.9103, 0.8523, 0.2711], ["O", 0.0675, 0.4909, 0.6213], ["O", 0.6947, 0.5543, 0.8267], ["O", 0.0396, 0.6961, 0.7975], ["Y", 0.9152, 0.9712, 0.8667], ["O", 0.2422, 0.6618, 0.4789], ["O", 0.61, 0.8981, 0.7806], ["O", 0.7862, 0.6016, 0.2623], ["Y", 0.9617, 0.1399, 0.4789], ["Mg", 0.233, 0.6947, 0.3949], ["Y", 0.8841, 0.1424, 0.307], ["O", 0.4385, 0.7828, 0.3782], ["Y", 0.2645, 0.8143, 0.2332], ["Y", 0.7479, 0.7467, 0.3992], ["O", 0.3235, 0.8649, 0.8256], ["Y", 0.8418, 0.9735, 0.6264], ["Y", 0.8013, 0.5797, 0.6308], ["O", 0.9908, 0.0468, 0.5575], ["Y", 0.8889, 0.341, 0.5633], ["N", 0.8169, 0.3024, 0.317], ["O", 0.0864, 0.5034, 0.8598], ["Y", 0.4569, 0.9522, 0.609], ["Mg", 0.5981, 0.477, 0.3036], ["N", 0.1329, 0.2602, 0.7852], ["Y", 0.3058, 0.4583, 0.7553], ["Y", 0.7115, 0.1939, 0.677], ["O", 0.8192, 0.2242, 0.4845], ["Y", 0.4994, 0.2636, 0.585], ["Y", 0.2636, 0.173, 0.6882], ["O", 0.2582, 0.7613, 0.5853], ["N", 0.1337, 0.9108, 0.2493], ["Mg", 0.152, 0.8591, 0.3289], ["Mg", 0.6036, 0.1896, 0.3184], ["O", 0.1289, 0.6705, 0.3158], ["Mg", 0.0208, 0.8715, 0.7317], ["O", 0.1835, 0.0786, 0.3452], ["Mg", 0.2542, 0.1804, 0.8154], ["Mg", 0.11, 0.2525, 0.5943], ["N", 0.4312, 0.9886, 0.2887], ["Y", 0.1917, 0.2757, 0.3675], ["Y", 0.1606, 0.6871, 0.6648], ["Mg", 0.7036, 0.6477, 0.8981], ["O", 0.5758, 0.4801, 0.6145], ["O", 0.4103, 0.1122, 0.6559], ["Mg", 0.382, 0.9842, 0.7532], ["O", 0.1789, 0.1575, 0.4645], ["O", 0.2416, 0.8752, 0.4035], ["O", 0.5791, 0.1373, 0.7542], ["O", 0.4052, 0.577, 0.559], ["Mg", 0.8535, 0.5476, 0.473], ["O", 0.546, 0.6599, 0.4542], ["Mg", 0.972, 0.0962, 0.7475], ["Mg", 0.9818, 0.3154, 0.8122], ["N", 0.9158, 0.7573, 0.8924], ["Mg", 0.4443, 0.7275, 0.4953], ["Mg", 0.2111, 0.5664, 0.5589], ["Y", 0.8925, 0.5358, 0.3388], ["N", 0.588, 0.1515, 0.4072], ["N", 0.3392, 0.6643, 0.2444], ["O", 0.3766, 0.0449, 0.5347], ["Y", 0.5344, 0.3304, 0.4127], ["O", 0.8926, 0.9326, 0.4494], ["O", 0.1171, 0.5268, 0.736], ["O", 0.3606, 0.8417, 0.6978], ["Mg", 0.2447, 0.8339, 0.5116], ["O", 0.3803, 0.6355, 0.8154], ["Mg", 0.5228, 0.8241, 0.7106], ["O", 0.445, 0.2339, 0.8456], ["Mg", 0.1778, 0.5262, 0.3005], ["O", 0.8749, 0.2046, 0.7364], ["O", 0.2358, 0.3732, 0.6656], ["Y", 0.53, 0.8113, 0.2987], ["Mg", 0.0455, 0.3572, 0.6848], ["Mg", 0.2056, 0.6585, 0.8024], ["O", 0.5148, 0.6416, 0.7073], ["O", 0.642, 0.96, 0.6563], ["O", 0.9757, 0.215, 0.3918], ["O", 0.2116, 0.5037, 0.3798], ["Mg", 0.1966, 0.0618, 0.5372], ["O", 0.5385, 0.9019, 0.531], ["O", 0.9577, 0.7921, 0.3549], ["Y", 0.3726, 0.4924, 0.2322], ["N", 0.1715, 0.3337, 0.2772], ["O", 0.2145, 0.01, 0.7579], ["O", 0.0216, 0.0235, 0.6816], ["O", 0.9356, 0.0533, 0.2332], ["O", 0.8469, 0.516, 0.5532], ["Mg", 0.8146, 0.27, 0.4043], ["Y", 0.4957, 0.8319, 0.8563], ["O", 0.1317, 0.0353, 0.8664], ["N", 0.1084, 0.364, 0.5206], ["N", 0.7063, 0.5227, 0.3794], ["Mg", 0.9125, 0.849, 0.5235], ["Y", 0.3158, 0.3696, 0.5015], ["O", 0.2784, 0.2339, 0.581], ["Mg", 0.4217, 0.5858, 0.3882], ["Mg", 0.7179, 0.1059, 0.7912], ["O", 0.9478, 0.4866, 0.423], ["O", 0.8006, 0.683, 0.4791], ["H", 0.114, 0.2719, 0.2451], ["H", 0.5369, 0.3706, 0.1951], ["H", 0.9887, 0.0901, 0.2001], ["H", 0.7899, 0.5657, 0.2268], ["H", 0.1408, 0.4943, 0.8887], ["H", 0.445, 0.1951, 0.8807], ["H", 0.8192, 0.1736, 0.8923], ["H", 0.9838, 0.804, 0.9236]]}, "structure_after_r2scan": {"lattice_angstrom": [[10.97, 0.0, 0.0], [-5.485, 9.5, 0.0], [0.0, 0.0, 24.499]], "sites_fractional": [["W", 0.186, 0.6815, 0.0578], ["S", 0.8512, 0.3497, 0.9912], ["S", 0.8533, 0.3503, 0.1204], ["W", 0.351, 0.0183, 0.0562], ["S", 0.0227, 0.6836, 0.9934], ["S", 0.0196, 0.6837, 0.122], ["W", 0.1854, 0.1818, 0.0545], ["S", 0.854, 0.854, 0.9942], ["S", 0.8534, 0.8502, 0.1219], ["W", 0.3513, 0.5172, 0.0561], ["S", 0.0168, 0.1819, 0.9917], ["S", 0.0223, 0.1874, 0.119], ["W", 0.5213, 0.8503, 0.0582], ["S", 0.1871, 0.5188, 0.9918], ["S", 0.1847, 0.5143, 0.1213], ["W", 0.5176, 0.3483, 0.056], ["S", 0.1856, 0.015, 0.9912], ["S", 0.1863, 0.0191, 0.121], ["W", 0.6867, 0.6852, 0.0567], ["S", 0.3524, 0.3508, 0.991], ["S", 0.3489, 0.3477, 0.1187], ["W", 0.8512, 0.0177, 0.0583], ["S", 0.5187, 0.6842, 0.9928], ["S", 0.5191, 0.681, 0.1219], ["W", 0.6846, 0.1833, 0.0567], ["S", 0.3541, 0.8495, 0.9934], ["S", 0.3533, 0.8522, 0.1208], ["W", 0.8551, 0.5173, 0.0561], ["S", 0.5185, 0.1825, 0.9918], ["S", 0.518, 0.1832, 0.1208], ["W", 0.0213, 0.8512, 0.0571], ["S", 0.6854, 0.517, 0.9927], ["S", 0.687, 0.5167, 0.1194], ["W", 0.0196, 0.3523, 0.0552], ["S", 0.6849, 0.0158, 0.9934], ["S", 0.6861, 0.0188, 0.1224], ["Mg", 0.4236, 0.5153, 0.637], ["Y", 0.0936, 0.9494, 0.4219], ["Mg", 0.1658, 0.8852, 0.8285], ["O", 0.8729, 0.88, 0.7791], ["Y", 0.5984, 0.3293, 0.7794], ["Y", 0.3176, 0.1339, 0.2696], ["Y", 0.9031, 0.5508, 0.8628], ["Mg", 0.0967, 0.4558, 0.4457], ["O", 0.4876, 0.3687, 0.2258], ["O", 0.5211, 0.3624, 0.5047], ["Y", 0.6524, 0.7027, 0.7811], ["Y", 0.619, 0.59, 0.529], ["Mg", 0.9228, 0.5236, 0.7446], ["N", 0.6519, 0.1952, 0.5856], ["O", 0.4727, 0.2835, 0.3255], ["O", 0.7807, 0.7561, 0.5883], ["O", 0.081, 0.8447, 0.5042], ["N", 0.8154, 0.1067, 0.8592], ["O", 0.9706, 0.693, 0.6896], ["Mg", 0.4394, 0.969, 0.3773], ["O", 0.3693, 0.3978, 0.4154], ["O", 0.4832, 0.5805, 0.3052], ["O", 0.8258, 0.3811, 0.8061], ["Y", 0.5807, 0.113, 0.4956], ["N", 0.7558, 0.9076, 0.3191], ["O", 0.9144, 0.2012, 0.6272], ["O", 0.6558, 0.7683, 0.8682], ["O", 0.4073, 0.321, 0.7469], ["O", 0.7521, 0.4077, 0.6974], ["Y", 0.9085, 0.8578, 0.2719], ["O", 0.0763, 0.4753, 0.62], ["O", 0.6862, 0.5387, 0.8259], ["O", 0.0334, 0.6899, 0.8008], ["Y", 0.8981, 0.9458, 0.8669], ["O", 0.2343, 0.6533, 0.4759], ["O", 0.6082, 0.8846, 0.7764], ["O", 0.7882, 0.613, 0.2575], ["Y", 0.9555, 0.1357, 0.4778], ["Mg", 0.233, 0.6953, 0.3927], ["Y", 0.8848, 0.1505, 0.3072], ["O", 0.4382, 0.7831, 0.3757], ["Y", 0.2608, 0.8166, 0.2339], ["Y", 0.7461, 0.7478, 0.3987], ["O", 0.3252, 0.856, 0.8202], ["Y", 0.8393, 0.9667, 0.6262], ["Y", 0.7929, 0.5734, 0.6323], ["O", 0.9849, 0.0361, 0.5565], ["Y", 0.8838, 0.3362, 0.5623], ["N", 0.8153, 0.3092, 0.3175], ["O", 0.0809, 0.4944, 0.861], ["Y", 0.4454, 0.9454, 0.6074], ["Mg", 0.5952, 0.4821, 0.2975], ["N", 0.1248, 0.2477, 0.7894], ["Y", 0.2983, 0.4448, 0.7566], ["Y", 0.7073, 0.1846, 0.6751], ["O", 0.8094, 0.2152, 0.4842], ["Y", 0.4856, 0.2545, 0.5879], ["Y", 0.2528, 0.1641, 0.689], ["O", 0.2497, 0.7537, 0.5831], ["N", 0.1313, 0.9202, 0.244], ["Mg", 0.1568, 0.8679, 0.3276], ["Mg", 0.6001, 0.1981, 0.3192], ["O", 0.1315, 0.6782, 0.3121], ["Mg", 0.0126, 0.8593, 0.7325], ["O", 0.1759, 0.0743, 0.3424], ["Mg", 0.2416, 0.1652, 0.8194], ["Mg", 0.1057, 0.2579, 0.5947], ["N", 0.4227, 0.9916, 0.2886], ["Y", 0.1936, 0.276, 0.3659], ["Y", 0.1501, 0.6723, 0.6609], ["Mg", 0.6803, 0.6224, 0.8957], ["O", 0.5689, 0.4738, 0.6133], ["O", 0.3991, 0.0971, 0.6591], ["Mg", 0.3764, 0.9791, 0.7434], ["O", 0.1734, 0.1492, 0.4646], ["O", 0.2441, 0.8774, 0.4029], ["O", 0.5738, 0.1254, 0.7528], ["O", 0.402, 0.5727, 0.5566], ["Mg", 0.935, 0.6136, 0.4863], ["O", 0.5483, 0.6604, 0.4525], ["Mg", 0.9654, 0.0847, 0.7497], ["Mg", 0.9732, 0.3021, 0.8151], ["N", 0.8857, 0.7299, 0.9033], ["Mg", 0.4391, 0.7213, 0.4921], ["Mg", 0.2071, 0.5609, 0.5552], ["Y", 0.8906, 0.5465, 0.3406], ["N", 0.5867, 0.1628, 0.4054], ["N", 0.34, 0.6684, 0.2374], ["O", 0.361, 0.0446, 0.5378], ["Y", 0.5441, 0.3502, 0.4115], ["O", 0.8919, 0.9273, 0.4496], ["O", 0.1091, 0.5178, 0.7358], ["O", 0.3516, 0.8262, 0.6935], ["Mg", 0.2605, 0.8389, 0.5088], ["O", 0.3743, 0.6237, 0.8156], ["Mg", 0.5167, 0.8131, 0.7065], ["O", 0.4356, 0.2206, 0.847], ["Mg", 0.1705, 0.5253, 0.2984], ["O", 0.8698, 0.1934, 0.7363], ["O", 0.229, 0.3609, 0.6684], ["Y", 0.5294, 0.8115, 0.2964], ["Mg", 0.0386, 0.3469, 0.6859], ["Mg", 0.2005, 0.648, 0.8011], ["O", 0.5076, 0.63, 0.7062], ["O", 0.634, 0.9504, 0.6516], ["O", 0.9788, 0.2228, 0.3923], ["O", 0.2102, 0.5046, 0.3759], ["Mg", 0.1803, 0.0482, 0.5393], ["O", 0.4935, 0.9005, 0.5192], ["O", 0.96, 0.7938, 0.3541], ["Y", 0.3652, 0.4907, 0.2297], ["N", 0.1647, 0.3345, 0.2758], ["O", 0.2073, 0.9999, 0.7581], ["O", 0.0127, 0.0121, 0.6832], ["O", 0.9306, 0.056, 0.2323], ["O", 0.8772, 0.5329, 0.5603], ["Mg", 0.8124, 0.2776, 0.4059], ["Y", 0.495, 0.8276, 0.8516], ["O", 0.1169, 0.006, 0.8682], ["N", 0.1028, 0.3571, 0.5183], ["N", 0.6988, 0.535, 0.3692], ["Mg", 0.9024, 0.8408, 0.5217], ["Y", 0.3077, 0.357, 0.5018], ["O", 0.266, 0.2255, 0.583], ["Mg", 0.4203, 0.5857, 0.3859], ["Mg", 0.7116, 0.0929, 0.7889], ["O", 0.9466, 0.4969, 0.4254], ["O", 0.7964, 0.6665, 0.4772], ["H", 0.1099, 0.2732, 0.2432], ["H", 0.5469, 0.3721, 0.1962], ["H", 0.005, 0.0938, 0.2058], ["H", 0.8029, 0.583, 0.2223], ["H", 0.1455, 0.4909, 0.8866], ["H", 0.4388, 0.1758, 0.8802], ["H", 0.8012, 0.1538, 0.8927], ["H", 0.983, 0.7965, 0.9185]]}, "definitions": "The barrier for holes is the channel's valence edge less the insulator's, and that for electrons is the insulator's conduction edge less the channel's. By our own rule, the glass's valence edge passes over one filled level for every 20 anions, which in oxides usually puts it 0.2 to 0.7 eV under the highest, and with nitrogen can put it further. Its conduction edge passes over up to as many empty levels that are spread over fewer than ten atoms.", "notes_on_the_results": {"why_null": "Most of this design's stacks have no gap, so charge can cross their interfaces and pin the line-up. The mean barriers are left null, as are those of each stack with no gap."}, "run_times": ["r²SCAN and HSE06 on the channel in our DFT code, 2 runs (3 to 12 atoms): 22 to 28 s each on 16 vCPUs (AMD EPYC, Intel Xeon).", "melt, quench and vibrations of the glass with PET-MAD, 6 runs (111 atoms): 2,197 to 2,276 s each on 4 vCPUs (AMD EPYC).", "r²SCAN relaxation of the glass in our DFT code, 6 runs (111 atoms): 124 to 615 s each on 16 vCPUs (AMD EPYC, Intel Xeon).", "levels of the glass in our DFT code, once with HSE06 and twice with dielectric-dependent PBE0, 6 runs (111 atoms): 266 to 409 s each on 16 vCPUs (AMD EPYC).", "melt and quench of the film with PET-MAD, 16 runs (136 atoms): 1,553 to 2,861 s each on 4 vCPUs (AMD EPYC).", "relaxation of the sheet on the film with PET-MAD and D3, 16 runs (172 atoms): 192 to 574 s each on 4 vCPUs (AMD EPYC, Intel Xeon).", "r²SCAN+rVV10 relaxation of the stack in our DFT code, 16 runs (172 atoms): 74 to 234 s each on 16 vCPUs (AMD EPYC)."]}